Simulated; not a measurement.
{"formula": "MnGa2F6", "space_group": "C2/c", "property": "band gap and magnetic moments under pressure", "method": {"name": "r²SCAN+U (U = 1.7 eV on Mn), from cells of slightly less and more volume with the shape and atoms relaxed, at 0 K", "program": "dft", "known_error": "In our tests of r²SCAN on nine mostly stiff crystals without moments, the gap's dE/d ln V was on average 1.0 eV from the measured one and its dE/dP 7 meV per GPa, though a soft crystal's error per GPa can be many times that, and those tests say nothing of a magnet's slopes."}, "notes": ["The remaining notes are on the crystal's structure and ground state.", "In our tests on five chlorides and bromides, the gap in r²SCAN with a U was up to 1.5 eV too narrow. We have tested no fluoride, whose gap may be several eV too narrow.", "r²SCAN+U can choose the wrong magnetic order, or give one to a crystal that really has none."], "caution": "Some of these results are doubtful; see the notes after them.", "structure": {"cell": {"a": 10.929, "b": 7.982, "c": 6.862, "beta": 116.13}, "sites": [["Mn", "4e", 0, 0.2355, 0.25], ["Ga", "8f", 0.2125, 0.1708, 0.8358], ["F", "8f", 0.0713, 0.2527, 0.5903], ["F", "8f", 0.1428, 0.0415, 0.3032], ["F", "8f", 0.1608, 0.3851, 0.2614]], "relaxed_in": "r²SCAN+U (U = 1.7 eV on Mn)", "starting_structure": "a calculated one from the Alexandria database"}, "values": {"gap_slope_with_pressure_meV_per_GPa": -56.7, "gap_slope_with_log_volume_eV": 1.53, "least_direct_gap_slope_with_log_volume_eV": 1.55, "log_moment_slope_with_log_volume": 0.0, "hydrostatic_bulk_modulus_GPa": 27.0}, "ground_state": {"method": "r²SCAN+U", "program": "dft", "energy_above_hull_meV_per_atom": 30, "band_gap_eV": 4.31, "magnetic_order": "antiferromagnetic"}, "notes_on_the_results": {"notes": ["With 2% less and more volume (steps of 0.02 in ln V), and the shape and atoms relaxed, in the same magnetic order, the pressure changes by +0.56 and −0.51 GPa, which is a bulk modulus of 27.0 GPa. Each 1% of volume changes a by 0.14%, b by 0.63% and c by 0.32%, and the angles too.", "The r²SCAN+U gap changes by −30 meV when squeezed and by +32 meV when stretched, so dE/d ln V is 1.53 eV and dE/dP is −56.7 meV per GPa.", "The gap stays direct, so the least direct gap has nearly the same slope.", "The integral of the spin density's size, which is 0.55 μB per atom, changes by −0.01% when squeezed and by +0.01% when stretched, so d ln m/d ln V is 0.00.", "In this method a strain lowers the structure's energy, so it is mechanically unstable, and these results are for it with its symmetry kept."]}, "run_times": {"this_property": ["r²SCAN+U relaxation in a fixed cell, 9 runs (36 atoms, 72 k-points, spin-polarised): from 69 s (3 steps) to 1.9 min (5 steps) on 16 vCPUs (AMD EPYC), summing to 13 min.", "r²SCAN+U single point with band energies, 3 runs (36 atoms, 72 k-points, bands at 50 k-points, spin-polarised): 63 to 84 s each on 16 vCPUs (AMD EPYC), summing to 3.8 min.", "Together these used 4.5 vCPU-hours."]}}